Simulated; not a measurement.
{"formula": "PtIrTe4", "space_group": "P2/m", "property": "plasma frequency and Fermi velocity", "method": {"name": "r²SCAN+rVV10", "program": "The DFT code and BoltzTraP2 26.3.1", "known_error": "In our tests on 28 metals, its plasma frequencies missed the measured ones by 13% in the median and were mostly too high, most of all in the magnets Fe and FeSn, at 1.7 and 2.6 times the measured."}, "notes": ["BoltzTraP2 interpolated the bands from 1024 irreducible k-points. The sums over the Fermi surface are at 300 K, without spin–orbit coupling. The plasma frequency is Drude's, unscreened. All electrons are taken to have one mean free path λ, which isn't calculated. Correlations that make electrons heavier are left out."], "structure": {"cell": {"a": 5.324, "b": 4.006, "c": 6.937, "beta": 90.46}, "sites": [["Pt", "1a", 0, 0, 0], ["Ir", "1f", 0, 0.5, 0.5], ["Te", "2m", 0.2538, 0, 0.3414], ["Te", "2n", 0.251, 0.5, 0.8304]], "relaxed_in": "r²SCAN+rVV10", "starting_structure": "a calculated one from the Alexandria database"}, "values": {"plasma_frequency_eV": 4.1, "rms_fermi_velocity_1e5_m_per_s": 8.13, "resistivity_times_mean_free_path_1e-16_ohm_m2": 25.5, "lowest_plasma_frequency_eV": 3.29, "highest_plasma_frequency_eV": 4.5, "resistivity_times_mean_free_path_along_best_axis_1e-16_ohm_m2": 21.2, "resistivity_times_mean_free_path_along_worst_axis_1e-16_ohm_m2": 37.7}, "ground_state": {"method": "r²SCAN+rVV10", "program": "dft", "energy_above_hull_meV_per_atom": 0, "magnetic_order": "none"}, "notes_on_the_results": {"notes": ["The plasma frequency is 4.50 eV at 10° from the normal to the ab plane, 4.40 along b and 3.29 at 10° from a, with a root mean square of 4.10. On their own k-mesh, these sums have 0.24 states per eV and atom at the Fermi level.", "The resistivity times λ is 21.2 × 10⁻¹⁶ Ω m² at 9° from the normal to the ab plane, 22.8 along b and 37.7 at 9° from a, with a harmonic mean of 25.5."]}, "run_times": {"this_property": ["r²SCAN+rVV10 single point with band energies, 5 runs (6 atoms, 280 k-points): from 7 s (bands at 140 k-points) to 17 s (bands at 1,024 k-points) on 16 vCPUs (AMD EPYC), summing to 57 s.", "BoltzTraP2, band interpolation and Boltzmann transport, 3 runs (6 atoms, 3 bands): from 5 s (140 irreducible k-points) to 9 s (1,024 irreducible k-points) on 4 vCPUs (AMD EPYC), summing to 20 s.", "Together these used 17 vCPU-minutes."]}}